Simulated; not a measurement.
{"formula": "PdRh3Te6", "space_group": "R3", "property": "orbital make-up of the electronic states", "method": {"name": "r²SCAN, with Löwdin's projections of the states", "program": "our DFT code", "known_error": "In our tests on 61 crystals, our DFT code and VASP agreed within 0.05 eV on a centre and 1 point on a share nine times in ten, but another choice of orbitals often changes a share by 10 to 60% of itself, and typically moves a centre by 0.1 eV, or by 0.3 for an early metal's d and 0.7 for a metal's p."}, "notes": ["Our DFT code projects the states on free atoms' orbitals, made orthogonal by Löwdin's method, and our own script averages over energy, so counts and shares are approximate.", "A shell's centre is the mean energy of the middle 80% of its filled states, over all its element's atoms, and its marks are the means around their 10% and 90% points. Its count includes its share of the bonds, so a formally empty shell has one too.", "Energies are from the Fermi level, and states are counted down to −12 eV, or −17 for Te 5s and Te 5p. A shell may have gaps between its marks, so its centre is a mean and needn't be a level. Weight in a distant band can pull a mark far out, and the centre too.", "Densities of states are of both spins, and are converged to about 5%, except beside narrow peaks and in dips. Those at the Fermi level are averaged over about 0.1 eV, so beside a steep edge they take in its tail.", "The rest of the states lies in shells that aren't named, such as most elements' outer s, or in no orbital, as between the atoms. Most metals' empty p shells aren't projected on, so their neighbours' counts and shares take in part of that weight.", "These states are calculated without spin–orbit coupling, which would split Te 5p."], "values": {"filled_shells": {"Pd 4d": {"electrons_per_atom": 9.2, "centre_eV": -3.73, "lower_mark_eV": -5.4, "upper_mark_eV": -2.2}, "Rh 4d": {"electrons_per_atom": 8.4, "centre_eV": -2.86, "lower_mark_eV": -5.1, "upper_mark_eV": -1.3}, "Te 5s": {"electrons_per_atom": 1.8, "centre_eV": -11.93, "lower_mark_eV": -13.0, "upper_mark_eV": -7.8}, "Te 5p": {"electrons_per_atom": 4.1, "centre_eV": -3.68, "lower_mark_eV": -5.9, "upper_mark_eV": -0.9}}, "states_at_the_fermi_level_per_eV_per_atom": 0.59, "mean_states_per_eV_per_atom_in_ranges_from_the_fermi_level": {"−1.5 to 0 eV": 0.59, "−0.3 to 0 eV": 0.45, "0 to 0.3 eV": 0.62, "0 to 1.5 eV": 0.5}, "shares_at_the_fermi_level_percent": {"Te 5p": 50, "Rh 4d": 31, "Pd 4d": 9, "Te 5s": 6, "the rest": 3}, "states_at_the_fermi_level_per_eV_per_atom_of_its_element": {"Pd 4d": 0.55, "Rh 4d": 0.61, "Te 5s": 0.062, "Te 5p": 0.5}}, "structure": {"cell": {"a": 6.814, "c": 17.664}, "sites": [["Pd", "3a", 0, 0, 0], ["Rh", "3a", 0, 0, 0.2005], ["Rh", "3a", 0, 0, 0.5009], ["Rh", "3a", 0, 0, 0.7018], ["Te", "9b", 0.0002, 0.6946, 0.1022], ["Te", "9b", 0.0369, 0.3648, 0.2669]], "relaxed_in": "r²SCAN", "starting_structure": "a calculated one from the Alexandria database"}, "ground_state": {"method": "r²SCAN", "program": "our DFT code", "energy_above_hull_meV_per_atom": 63, "magnetic_order": "none"}, "notes_on_the_results": {"notes": ["Within 1.5 eV of the Fermi level the density of states, per eV and atom and averaged over about 0.1 eV, is highest (1.01) at −1.45 eV. Within 1.5 eV of the Fermi level it is lowest (0.35) at −0.40 eV."]}, "run_times": {"this_property": ["Our DFT code, r²SCAN single point with density of states (10 atoms, 7×7×7 k-mesh, 12×12×12 k-mesh for the density of states): 77 s on 16 vCPUs (AMD EPYC)."]}}